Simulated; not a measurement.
{"film": "Ir", "face": "Ir(111)", "precursor": "Ir(EtCp)(CO)2", "co_reactants": ["chd"], "abbreviations": {"EtCpH": "1-ethylcyclopentadiene, C7H10", "EtCp": "ethylcyclopentadienyl, C7H9", "chd": "1,3-cyclohexadiene, C6H8", "C6H6": "benzene, C6H6"}, "about": "A calculated cycle of thermal atomic layer deposition (ALD), in growth on one face of the film itself, so it says nothing of nucleation on another material. Its values are calculated, and use a measurement only where they say so. The precursor and the process may never have been tried, and volatility wasn't calculated. * marks an adsorbed species, (g) a gas and (s) a solid. Formulas show which atoms are joined, and no multiple bonds.", "caveat": "In rev-vdW-DF2's tests of this slab with Cl, CO and an adatom, a finer k-mesh than the energies' moved an energy of adsorption by up to 0.02 eV (1.0%), a wider cell (where the site was the same) by 0.05 eV (2.3%), and more held layers by 0.06 eV (2.9%), where the percentages are of those energies' mean size.", "series": ["Thermal ALD on Ir(111) with chd, in which the metal's precursor changes", "Thermal ALD on Ir(111) from Ir(EtCp)(CO)2, in which the co-reactant changes", "Thermal ALD from Ir(EtCp)(CO)2 and chd, in which the film or its face changes"], "conditions": "Ir(EtCp)(CO)2 at 10 Pa for 2 s, then chd at 100 Pa for 10 s, each followed by 5 s in vacuum.", "method": {"slab": "The slab was cut from the crystal at rev-vdW-DF2's lattice (a = 3.859 Å), and is 11.1 Å thick, with its lowest 67% of atoms held.", "dft": "Plane-wave PAW DFT in our DFT code. Each adsorbed fragment and each step was calculated alone on a slab about 11 to 14 Å wide. Learned potentials proposed poses and paths, and rev-vdW-DF2 gave the structures and the adsorbates' harmonic vibrations. r²SCAN+rVV10, optB88-vdW and RPBE are single points on those. optB88-vdW is close kin to rev-vdW-DF2, so their agreement shows little. RPBE has no dispersion, and can leave a molecule unbound on those structures, which acts as a false barrier to its landing, so its kinetics means little for bulky precursors.", "network": "The steps were listed by rule: the loss of each ligand, the scissions of small fragments, chosen transfers of H and of ligands, and the ways to volatile products. A step outside that list may be faster. A metal complex or silane that any of our cycles doses is taken only in the pose in which it lands, even where a step makes it on the face. Some have a form that is lower by 0.2 to about 2 eV, so such a step can be far too slow. A larger ligand breaks down only by the one or two routes that a rough search with the learned potential PET-MAD found easiest, and takes H in one order. That choice matters: for one Ru precursor, adding other cycles' carbon fragments cut the growth 7 to 600 times, and the precursor's own deposition thousands of times.", "rates": "Harmonic transition-state theory, on the adsorbates' own modes less a saddle's lowest, with those under 50 cm⁻¹ raised to that, and ideal gases with their full entropy. There's no tunnelling, and equivalent paths count once. Diffusion and a molecule's landing in its adsorbed state are assumed to have no barrier. An atom joins or leaves a solid, with no barrier, as a bare adatom. On a flat face a lone one usually lies well above the solid, so the last ligand may leave more easily at a real step or island. A metal atom can also do so with one of the face's O, as at a kink, and in a further run with one halogen. Either can give etching, which may or may not be real. Where DFT's layers of a compound film's own elements, or of Al or Zn, gather into islands, atoms also pass straight between those and the solids, which can speed etching as well as growth, though a step's values are a lone adatom's. Other atoms first have to leave theirs.", "simulation": "Our own mean-field rate equations, with 15 sites a nm² and nothing fitted to measurements, ran from the clean face for up to 100 cycles. Residues can go on building up for thousands, so even a growth that isn't marked as still changing may later fall, or stop. By-products never return, one with a metal, Si or B but no C or H leaves no faster than its vapour pressure in that functional allows (where it isn't also a reactant, and the calculated solids and 100 Pa of O2 can make it up; RPBE's is often many powers of ten above the others', and can give false etching), and the face keeps its structure. In a cycle, residues stay on top and block the face, and a solid that their chemical potentials favour is only noted. The precursor was also run by itself, on the steps that all its cycles on this face share, and once more with its metal's carbides, nitrides, oxides and phosphides free to grow and one atomic layer of the film within reach. Any carbon of its own can also become graphite, with no barrier, in a third such run, and in no other. In those three its own O, and its N except on a nitride, are crowded as its other fragments are. No other solid has a surface of its own, so the model can miss the growth of an oxide that ends a real window. The cycles ended sooner only where they repeated exactly, or were very slow to integrate. Any others are marked as still changing if their deposit varied by over 5% plus 0.005 atoms a nm² in the last 30, unless they swing. A swing's mean can depend on the time steps. Bare foreign adatoms that are under 1e-20 a site name no solid, unless the face also holds islands of them, or bare carbon chains.", "crowding": "A fragment's binding weakens as in DFT's layers of it, or of one with the same two or more atoms other than H, and steeply beyond the densest, which a small cell can make too sharp for a large ligand. Any other, and NH3, is raised by the layer's spreading pressure times its van der Waals footprint, and if it's volatile by at most its binding. Any attraction in DFT's layers is left out, unless single atoms gather into islands. A gas with a calculated vapour pressure counts as volatile above 1e-4 Pa, a sharp switch that can itself start or stop the growth. Only this cycle's own layers lend their curves, so another cycle on this face may crowd the same fragment differently. A molecule that may lie on top of the layer takes almost no room, so one that evaporates slowly can pile up past a layer. A metal complex's saddle is raised as its reactants are, and any other by the mean of its two sides. There are no hydrogen bonds between unlike species, so NH3 and H2O are hindered too much. In 5678 of our rev-vdW-DF2 calculations of a fragment or a saddle in a layer of another, made after this rule was chosen, the mean rise was 0.52 eV, and 0.80 eV by this rule, whose mean error was 0.50 eV (77% of the rises' mean size). 40% of those layers were of O, CO, Cl or F, and 75% on pure metals. A full layer can jam, since a step's products need their whole size in it, which can give a false lack of growth. Growth can be very sensitive to those sizes: making one residue 7% smaller cut one cycle's a hundredfold, and giving fragments that differ only in H their own sizes, in place of one, moved some onsets by over 200 K, in several functionals alike. The model also assumes that H crowds only H, that bare metal atoms crowd only each other, that a co-reactant's own O, N, halogen, Si, B, Al or Zn species crowd only each other (but for O beside a halide or oxide precursor), and that all the rest crowd each other. In DFT's layers those groups do crowd each other. The assumption stands in for a real layer's defects and for reactions on top of it, so the groups' amounts can add up to more than a real face holds. One further run has a single group. Where a layer was calculated in two cells, and its lone fragment binds more strongly in the wider one than in the narrower, that gain counts as part of the crowding here, also for the fragments that take its curve, and so isn't in the printed steps."}, "checks_against_measurements": ["This model missed our pass mark against published processes (70% of each outcome right, and temperatures within 50 K, better than guessing their median and 75% in order). So did an earlier version, whose cases guided its changes. It ran at its own doses, on flat faces, and is fitted to no case, but wasn't built blind to any. Growth counted, self-limited or not, at any temperature that the paper tried, unless one foreign solid stayed favoured. The figures are rev-vdW-DF2's. Its new cases are too few for a pass. Of 6 processes that grew the metal, it grew it in 3, but all of those are just old cases with one more dose. In 6 that grew an oxide or a nitride, it grew no metal, but nothing else either. For 7 precursors, its temperatures of decomposition were a mean 219 K from the published ones (42% of the absolute temperature; +162 K with its sign), or 120 K (23%; +40 K) if their carbon can become graphite, against 85 K for guessing their median. Many of the published ones are only upper bounds, and one is disputed. On the old cases, which are no test of the changes, it grew the metal in 19 of the 24 that did (RPBE in 4, and rev-vdW-DF2 in 2 if every adsorbate crowds every other), and wrongly in 3 of the 11 that didn't. It was off by 78 K (16%; +58 K) in 18 lowest reported temperatures of growth, against 47 K for guessing, and by 267 K (50%; +255 K) in 8 of decomposition, or 126 K (24%; +37 K) with graphite, against 86 K. Temperatures outside 50 to 650 °C count as those ends, and without graphite 9 of the 15 precursors didn't decompose below 650 °C. Most of the processes that grew the metal burn the ligands of Ru, Rh or Ir, and none confirms the model's growth from a chloride, or of a silicide or an aluminide.", "Against the tabulated enthalpies of 26 whole reactions of 12 precursors (halides, carbonyls and RuO₄), for each molecule of precursor, the mean absolute error was 1.57 eV (47% of the mean size) in rev-vdW-DF2, 1.59 (47%) in r²SCAN+rVV10, 1.94 (57%) in optB88-vdW and 1.76 (52%) in RPBE. Every one was too far uphill in every method, so the methods' spread doesn't show this error. VASP repeated three of them in all but RPBE, and was a further 0.05 to 0.36 eV uphill (2% to 13% of the error). In rev-vdW-DF2, 93 differences between them of over 0.3 eV (5.1 on average) were 15% off, and 95% had the right sign. So rev-vdW-DF2 missed our pass mark (0.5 eV and 15%). For 3 that burn two precursors' ligands, the mean absolute error was 5.53 eV (8.9% of the mean size) in rev-vdW-DF2, 4.46 (7.1%) in r²SCAN+rVV10, 5.67 (9.1%) in optB88-vdW and 4.88 (7.8%) in RPBE. So rev-vdW-DF2 missed our pass mark (the same).", "Against 15 barriers of small molecules on Ru, Rh, Ir and NiAl, derived from measurements (three are those of functionals that match molecular beams, one of them RPBE), the mean absolute error was 0.41 eV (46% of the mean size) in rev-vdW-DF2, 0.50 (55%) in r²SCAN+rVV10, 0.35 (39%) in optB88-vdW and 0.16 (18%) in RPBE. On average rev-vdW-DF2 put the 7 from the gas 0.56 eV (77%) too low, the 5 splittings on the surface 0.29 eV (31%) too low and the 3 recombinations 0.28 eV (22%) too high. In rev-vdW-DF2, 29 differences between them of over 0.2 eV (0.87 on average) were 58% off, and 86% had the right sign. So rev-vdW-DF2 missed our pass mark (0.2 eV and 25%, with differences under 50% off and 85% right in sign). RPBE met it. Trends between faces are barely tested. No measured case had a halogen, a precursor or a large ligand, or was on Mo or a silicide.", "Against 9 binding energies of H, O and small molecules on Ru, Rh and Ir, derived from measurements, the mean absolute error was 0.33 eV (29% of the mean size) in rev-vdW-DF2, 0.49 (43%) in r²SCAN+rVV10, 0.33 (29%) in optB88-vdW and 0.29 (25%) in RPBE. In rev-vdW-DF2, all of them were too strong. RPBE's error is mostly that of NH₃ and two alkanes, which it binds too weakly or not at all. In rev-vdW-DF2, 7 differences between them of over 0.2 eV (0.61 on average) were 25% off, and 100% had the right sign. So rev-vdW-DF2 missed our pass mark (0.2 eV and 25%, with differences under 50% off and 85% right in sign). Trends between faces are barely tested. No measured case had a halogen, a precursor or a large ligand, or was on Mo or a compound."], "this_network": {"fragments": 82, "steps": {"with a saddle": 106, "with no saddle on their lowest proposed path": 1, "with an estimated top": 2}, "layers": 11}, "how_steps_are_given": "Each functional's list is the reaction energy and the barrier (electronic, in eV), and log10 of the rate constant per second at 200, 300 and 400 °C. All are for the bare face, and count from reactants that lie apart, so crowding changes them. A rate is the constant times each reactant's coverage, and a landing's is for one site at its dose's pressure. The bonds and the prefactor are rev-vdW-DF2's, and the prefactor goes with the electronic barrier at 300 °C. The lists of fastest steps rank only scissions, chosen transfers and desorption, and not additions or most other reverse steps, which may be faster.", "cycle": {"simulation": "rev-vdW-DF2's at 325 °C", "outcome": "self-limited growth, with solid C favoured", "its last cycle's balance for each Ir atom, to two figures, without traces but with side reactions, which an endless supply of gas can make huge": "Ir(EtCp)(CO)2(g) + 6.8 chd(g) → Ir(s) + cyclo[C(CHCH3)CHCHCHCH](g) + 6.8 C6H6(g) + 2 CO(g) + 7.3 H2(g)", "doubt": "For its gases to leave at 325 °C, the model's crowding has to weaken their binding: cyclo[C(CHCH3)CHCHCHCH]'s by at least 1.2 eV. On a real face they may stay, or react in another way.", "route": "One closed route along that cycle's net flows, for one unit of Ir. Others run beside it, so its net reaction needn't be the balance. On balance this route takes up no chd.", "net": {"reaction": "Ir(EtCp)(CO)2(g) → Ir(s) + cyclo[C(CHCH3)CHCHCHCH](g) + 2 CO(g) + 1/2 H2(g)", "electronic energy, and free energy at 200, 300 and 400 °C with each gas at 1 bar, in eV": {"rev-vdW-DF2": [2.37, 0.34, -0.03, -0.39], "r²SCAN+rVV10": [2.62, 0.59, 0.22, -0.14], "optB88-vdW": [2.28, 0.25, -0.11, -0.48], "RPBE": [2.29, 0.26, -0.11, -0.47]}, "agreement": "The functionals disagree on the sign at 300 °C, where they differ by up to 0.33 eV, or 281% of its mean size.", "by_other_methods": {"about": "Enthalpy at 298 K, partly from measurement. The gases and the solid's free atoms are in each method, in Gaussians, with rev-vdW-DF2's vibrations. The atoms condense by their elements' measured enthalpies of sublimation (CRC Handbook, 2000), and a compound forms from its elements in rev-vdW-DF2. It has no spin–orbit coupling, whose lowering of a heavy atom would put deposition further downhill. No rate or simulation uses it. Against the tabulated enthalpies of 12 reductions of gaseous halides and oxides by H₂, the mean absolute error was 0.46 eV (20% of the mean size) in ωB97M-V, 0.55 (23%) in ωB97M(2) and 0.35 (15%) in CCSD(T). So ωB97M-V missed our pass mark (0.5 eV and 15%). On the 26 reactions by which the slabs' methods were checked, the mean absolute error was 0.72 eV (21% of the mean size) in ωB97M-V, 0.85 (25%) in ωB97M(2) and 0.32 (9.4%) in CCSD(T). On the 3 that burn ligands, the mean absolute error was 1.68 eV (2.7% of the mean size) in ωB97M-V, 1.68 (2.7%) in ωB97M(2) and 0.32 (2.1%) in CCSD(T) (on the 1 that gave a value). No scored case had Rh or Ir.", "enthalpy_at_25_°C_eV": {"CCSD(T)": 2.09, "ωB97M-V": 1.91, "ωB97M(2)": 2.76}}}, "doses": [{"dose": "Ir(EtCp)(CO)2", "sum": "Ir(EtCp)(CO)2(g) → Ir(s) + cyclo[C(CHCH3)CHCHCHCH](g) + 2 CO(g) + 1/2 H2(g)", "steps": [{"step": "Ir(EtCp)(CO)2(g) → Ir(EtCp)(CO)2*", "rev-vdW-DF2": [-3.63, 0.0, 3.6, 3.6, 3.6], "r²SCAN+rVV10": [-4.21, 0.0, 3.6, 3.6, 3.6], "optB88-vdW": [-3.58, 0.0, 3.6, 3.6, 3.6], "RPBE": [-1.08, 0.0, 3.6, 3.6, 3.6]}, {"step": "Ir(EtCp)(CO)2* → Ir(EtCp)(CO)* + CO*", "rev-vdW-DF2": [-0.57, 0.19, 10.5, 10.9, 11.3], "r²SCAN+rVV10": [-0.64, 0.17, 10.7, 11.2, 11.4], "optB88-vdW": [-0.61, 0.15, 11.0, 11.3, 11.6], "RPBE": [-1.18, 0.0, 13.0, 13.1, 13.1], "bonds_at_the_saddle": "Ir–C 2.38 Å", "log10_prefactor": 12.6}, {"step": "Ir(EtCp)(CO)* → Ir(EtCp)* + CO*", "rev-vdW-DF2": [-0.27, 0.07, 12.0, 12.1, 12.2], "r²SCAN+rVV10": [-0.31, 0.04, 12.3, 12.3, 12.4], "optB88-vdW": [-0.29, 0.05, 12.1, 12.2, 12.3], "RPBE": [-0.48, 0.05, 12.2, 12.3, 12.3], "bonds_at_the_saddle": "Ir–C 2.48 Å", "log10_prefactor": 12.7}, {"step": "Ir(EtCp)* → Ir(cyclo[C(CHCH3)CHCHCHCH])* + H*", "rev-vdW-DF2": [0.16, 0.78, 5.8, 7.0, 7.9], "r²SCAN+rVV10": [0.04, 0.83, 5.3, 6.6, 7.5], "optB88-vdW": [0.23, 0.81, 5.5, 6.8, 7.7], "RPBE": [0.61, 0.95, 4.0, 5.5, 6.6], "bonds_at_the_saddle": "C–H 1.87 Å", "log10_prefactor": 13.9}, {"step": "Ir(cyclo[C(CHCH3)CHCHCHCH])* → Ir* + cyclo[C(CHCH3)CHCHCHCH]*", "rev-vdW-DF2": [-0.03, 0.7, 2.7, 4.2], "r²SCAN+rVV10": [-0.05, 1.29, -0.6, 1.7, 3.3], "optB88-vdW": [0.04, 0.7, 2.7, 4.2], "RPBE": [0.49, -5.0, -2.0, 0.2], "bonds_at_the_saddle": "Ir–C 2.68 Å", "log10_prefactor": 13.0}, {"step": "cyclo[C(CHCH3)CHCHCHCH]* → cyclo[C(CHCH3)CHCHCHCH](g)", "rev-vdW-DF2": [3.68, 3.68, -19.0, -12.3, -7.5], "r²SCAN+rVV10": [4.26, 4.26, -25.1, -17.3, -11.8], "optB88-vdW": [3.48, 3.48, -16.8, -10.5, -6.0], "RPBE": [1.67, 1.67, 2.4, 5.4, 7.5], "log10_prefactor": 20.1}, {"step": "CO* → CO(g)", "times": "2", "rev-vdW-DF2": [2.18, 2.18, -6.5, -2.7, 0.0], "r²SCAN+rVV10": [2.43, 2.43, -9.2, -4.8, -1.8], "optB88-vdW": [2.13, 2.13, -6.0, -2.3, 0.4], "RPBE": [1.8, 1.8, -2.5, 0.7, 2.9], "log10_prefactor": 16.5}, {"step": "2 H* → H2*", "times": "1/2", "rev-vdW-DF2": [0.96, 1.01, 4.0, 6.0, 7.3], "r²SCAN+rVV10": [1.18, 1.19, 2.2, 4.4, 6.0], "optB88-vdW": [0.88, 0.95, 4.7, 6.5, 7.8], "RPBE": [0.77, 0.93, 4.9, 6.7, 7.9], "bonds_at_the_saddle": "H–H 0.76 Å", "log10_prefactor": 14.9}, {"step": "H2* → H2(g)", "times": "1/2", "rev-vdW-DF2": [0.05, 0.05, 11.1, 11.0, 11.0], "r²SCAN+rVV10": [0.06, 0.06, 11.0, 10.9, 10.9], "optB88-vdW": [0.06, 0.06, 11.0, 10.9, 10.9], "RPBE": [-0.02, 0.0, 11.8, 11.6, 11.5], "log10_prefactor": 11.4}, {"step": "Ir* → Ir(s)", "reaction_energy_eV": {"rev-vdW-DF2": -1.83, "r²SCAN+rVV10": -1.93, "optB88-vdW": -1.73, "RPBE": -1.72}}]}]}, "competing_reactions": {"fastest_steps_of_each_reactant_and_ligand": {"Ir(EtCp)(CO)2*": [{"step": "Ir(EtCp)(CO)2* → Ir(EtCp)(CO)* + CO*", "values": "as above"}, {"step": "Ir(EtCp)(CO)2* → Ir(CO)2* + (EtCp)*", "rev-vdW-DF2": [-0.22, 0.39, 9.1, 9.9, 10.4], "r²SCAN+rVV10": [-0.24, 0.41, 9.0, 9.7, 10.2], "optB88-vdW": [-0.21, 0.43, 8.7, 9.5, 10.0], "RPBE": [-0.48, 0.29, 10.2, 10.7, 11.1], "bonds_at_the_saddle": "Ir–C 2.39 Å", "log10_prefactor": 13.3}, {"step": "Ir(EtCp)(CO)2* → Ir(cyclo[C(CHCH3)CHCHCHCH])(CO)2* + H*", "rev-vdW-DF2": [-0.65, 0.57, 8.7, 9.5, 10.0], "r²SCAN+rVV10": [-0.85, 0.61, 8.2, 9.1, 9.7], "optB88-vdW": [-0.53, 0.59, 8.5, 9.3, 9.9], "RPBE": [-0.44, 0.62, 8.2, 9.0, 9.7], "bonds_at_the_saddle": "C–H 1.59 Å", "log10_prefactor": 14.5}, {"step": "Ir(EtCp)(CO)2* → Ir(EtCp)(CO)2(g)", "rev-vdW-DF2": [3.63, 3.63, -19.4, -12.6, -7.9], "r²SCAN+rVV10": [4.21, 4.21, -25.5, -17.7, -12.2], "optB88-vdW": [3.58, 3.58, -18.7, -12.1, -7.4], "RPBE": [1.08, 1.08, 7.8, 9.8, 11.2], "log10_prefactor": 19.4}], "chd*": [{"step": "chd* → cyclo[CH2CHCHCHCHCH]* + H*", "rev-vdW-DF2": [-0.48, 0.44, 9.2, 9.8, 10.3], "r²SCAN+rVV10": [-0.6, 0.4, 9.6, 10.2, 10.6], "optB88-vdW": [-0.42, 0.53, 8.2, 9.0, 9.6], "RPBE": [-0.35, 0.56, 7.9, 8.8, 9.4], "bonds_at_the_saddle": "C–H 1.48 Å", "log10_prefactor": 13.7}, {"step": "chd* → chd(g)", "rev-vdW-DF2": [2.53, 2.53, -7.9, -3.2, 0.0], "r²SCAN+rVV10": [2.96, 2.96, -12.5, -7.0, -3.3], "optB88-vdW": [2.38, 2.38, -6.3, -1.9, 1.1], "RPBE": [0.81, 0.81, 10.5, 11.9, 12.9], "log10_prefactor": 19.0}], "(EtCp)*": [{"step": "(EtCp)* → cyclo[C(CHCH3)CHCHCHCH]* + H*", "rev-vdW-DF2": [-0.56, 0.42, 9.7, 10.3, 10.8], "r²SCAN+rVV10": [-0.69, 0.35, 10.5, 10.9, 11.3], "optB88-vdW": [-0.5, 0.51, 8.7, 9.5, 10.0], "RPBE": [-0.36, 0.56, 8.2, 9.0, 9.7], "bonds_at_the_saddle": "C–H 1.39 Å", "log10_prefactor": 14.0}], "CO*": [{"step": "CO* → CO(g)", "values": "as above"}, {"step": "CO* → C* + O*", "rev-vdW-DF2": [1.25, 3.12, -20.5, -14.8, -10.8], "r²SCAN+rVV10": [1.18, 3.24, -21.8, -15.9, -11.8], "optB88-vdW": [1.36, 3.23, -21.7, -15.8, -11.7], "RPBE": [1.66, 3.49, -24.5, -18.1, -13.6], "bonds_at_the_saddle": "C–O 1.82 Å", "log10_prefactor": 12.6}]}, "the_precursor_alone": {"about": "One dose and purge of the precursor on the clean face at 400 °C, in rev-vdW-DF2's simulation.", "gases_given_off_less_taken_up_per_nm2": {"CO(g)": 47, "Ir(EtCp)(CO)2(g)": -23, "cyclo[C(CHCH3)CHCHCHCH](g)": 20, "H2(g)": 19, "C2H2(g)": 0.14}, "left_on_each_nm2": {"CCHCHCCHC*": 2.3, "CCHCHC(C)CHC*": 1.0}, "one_of_its_routes": "Ir(EtCp)(CO)2(g) → Ir(s) + cyclo[C(CHCH3)CHCHCHCH](g) + 2 CO(g) + 1/2 H2(g)", "steps": [{"step": "Ir(EtCp)(CO)2(g) → Ir(EtCp)(CO)2*", "values": "as above"}, {"step": "Ir(EtCp)(CO)2* → Ir(EtCp)(CO)* + CO*", "values": "as above"}, {"step": "Ir(EtCp)(CO)* → Ir(EtCp)* + CO*", "values": "as above"}, {"step": "Ir(EtCp)* → Ir(cyclo[C(CHCH3)CHCHCHCH])* + H*", "values": "as above"}, {"step": "Ir(cyclo[C(CHCH3)CHCHCHCH])* → Ir* + cyclo[C(CHCH3)CHCHCHCH]*", "values": "as above"}, {"step": "cyclo[C(CHCH3)CHCHCHCH]* → cyclo[C(CHCH3)CHCHCHCH](g)", "values": "as above"}, {"step": "CO* → CO(g)", "times": "2", "values": "as above"}, {"step": "2 H* → H2*", "times": "1/2", "values": "as above"}, {"step": "H2* → H2(g)", "times": "1/2", "values": "as above"}, {"step": "Ir* → Ir(s)", "values": "as above"}]}, "by_thermodynamics": {"about": "Each reactant's most favourable overall reaction by itself or with the film, whatever its rate, among the calculated solids and this network's gases, by rev-vdW-DF2's free energy at 300 °C.", "Ir(EtCp)(CO)2": {"reaction": "Ir(EtCp)(CO)2(g) → Ir(s) + 23/4 C(s) + CO2(g) + 9/4 CH4(g)", "electronic energy, and free energy at 200, 300 and 400 °C with each gas at 1 bar, in eV": {"rev-vdW-DF2": [-3.76, -4.97, -5.19, -5.4], "r²SCAN+rVV10": [-3.87, -5.07, -5.3, -5.51], "optB88-vdW": [-3.78, -4.99, -5.21, -5.42], "RPBE": [-2.79, -4.0, -4.22, -4.43]}, "agreement": "The functionals agree on the sign at 300 °C, where they differ by up to 1.08 eV, or 22% of its mean size."}, "chd": {"reaction": "chd(g) → 4 C(s) + 2 CH4(g)", "electronic energy, and free energy at 200, 300 and 400 °C with each gas at 1 bar, in eV": {"rev-vdW-DF2": [-2.61, -3.19, -3.29, -3.38], "r²SCAN+rVV10": [-2.76, -3.33, -3.44, -3.53], "optB88-vdW": [-2.65, -3.22, -3.32, -3.42], "RPBE": [-2.14, -2.71, -2.81, -2.91]}, "agreement": "The functionals agree on the sign at 300 °C, where they differ by up to 0.63 eV, or 20% of its mean size."}}, "decomposition_in_the_gas": {"method": "Single points in Gaussian bases in our DFT code, on PBE0-D3(BJ) structures, for the single steps that a search with the learned potential OrbMol-v2 found likeliest. Saddles have transition-state theory's rates, and bonds that break without one a ceiling, from rejoining at every collision. The rates are for 10 Pa of the vapour in 100 Pa of N2, and are forward ones alone, so less is lost where the products rejoin. Surfaces, chains and routes of several steps aren't counted, and can be far faster. Against 5 measured rates of silanes' and aluminium alkyls' eliminations at high pressure, the rates were off by a mean factor of 18.1 in ωB97M-V, 19.8 in PBE0-D3(BJ) and 86.0 in r²SCAN-D4. As free-energy barriers, in ωB97M-V, 8 differences between them of over 0.2 eV (0.68 on average) were 29% off, and 100% had the right sign. So ωB97M-V missed our pass mark (tenfold, with differences under 50% off and 85% right in sign). No transition metal's rate was checked, nor the slowing at low pressure. These rates aren't in the simulation.", "Ir(EtCp)(CO)2": {"fastest_at_400_°C": "Ir(EtCp)(CO)2 → Ir(EtCp)(CO) + CO", "doubts": ["Some of these results are doubtful; see the notes after them."], "log10 of a ceiling on the calculated channels' forward rate per second at 200, 300 and 400 °C": {"ωB97M-V": [-11.0, -5.8, -2.2], "PBE0-D3(BJ)": [-13.9, -8.2, -4.2], "r²SCAN-D4": [-14.0, -8.2, -4.2], "ωB97M(2)": [-13.7, -8.0, -4.0], "CCSD(T)": [-12.3, -6.9, -3.1]}, "notes_on_the_results": {"doubts": ["The fastest channel, Ir(EtCp)(CO)2 → Ir(EtCp)(CO) + CO, needs a change of spin, so its real rate may be lower by many powers of ten."]}}, "chd": {"fastest_at_400_°C": "chd → cyclo[CH2CHCHCHCHCH] + H", "doubts": ["A molecule with a ring or a multiple bond often falls apart fastest by a shift of hydrogen, a retro-ene step or its ring's opening, which the total lacks."], "log10 of a ceiling on the calculated channels' forward rate per second at 200, 300 and 400 °C": {"ωB97M-V": [-17.9, -11.9, -7.6], "PBE0-D3(BJ)": [-15.8, -10.2, -6.2], "r²SCAN-D4": [-14.8, -9.3, -5.4], "ωB97M(2)": [-18.4, -12.3, -7.9], "CCSD(T)": [-18.5, -12.3, -8.0]}}}}, "simulated_growth": {"about": "Simulated every 25 °C. Growth is the metal's atoms a nm² in the last cycle, and counts from 0.15. It's unlimited, as in chemical vapour deposition, if it's over 30 or if a dose of the precursor by itself still deposits over a quarter as much after 200 to 1,900 s of it, on the shared steps, which lack any traps or routes that this cycle's add. That deposit may then still be changing, by tenfold or more. What one reactant deposits otherwise is named at about that share, and etching is a net loss of the metal. Such rates assume an endless supply of gas. Self-limited growth needn't be saturated, since the cycle may clear the residues that stop a reactant by itself. A window is where growth is self-limited, the metal's share of the deposit is within 9 at.% of the film's, the precursor doesn't go on depositing with its residues, and no foreign solid is named. One is named only if it's favoured at the end of every dose (in unlimited growth, of the precursor's), among the elements and the incomplete set of compounds, nearly all binary, that were calculated. The face also has to hold over one atom a nm² of each of its foreign elements, even if only in whole ligands, so a solid may be favoured within a window too. Of several, the one that gains most for each of its atoms is named, though another may be more stable. Where the cycles swing, and no solid passes that test in all of them, one that passes it in over half of them is named. Wherever growth passed those tests as self-limited, up to five cycles were also run with the precursor's dose 100 times as long, and likewise with that of any co-reactant with Al or Zn. The precursor's part of a deposit is its metal, and that co-reactant's is all the rest. Unless that part was then under 4.5 atoms a nm², or under 7.5 times the usual growth, whole runs followed with the dose 10 and 100 times as long, and one that swings gives its mean. A rise from one length to the next is steep if each usual dose's length adds over 0.15 atoms a nm², and over a quarter of the usual growth. Growth doesn't count as self-limited where that part passes 45 atoms a nm² (80 for the precursor on a metal, with a co-reactant of Si or B, or with one of Al or Zn where the precursor alone deposits under 0.15) with or after a steep rise, even if it then levels off. Where the hundredfold dose gave under 45, but over 13.5 and over 22.5 times the usual growth, a dose 1,000 times as long was run too, which counts only if its own rise is steep. All those runs start from the clean face, which a longer dose can poison sooner, so a rise can be missed. The amounts are given up to 400 °C, and not for the further runs. All four functionals put every checked deposition from a halide, a carbonyl or RuO4 too far uphill, by about half of its enthalpy's mean size, so a lack of growth, or etching, may be false even where they agree.", "doubt": "At 525 and 575 °C in rev-vdW-DF2; 550 to 575 and 625 to 650 °C in r²SCAN+rVV10 the deposit rises in step with the precursor's dose, though the precursor alone deposits almost nothing. That run has only the shared steps, and may crowd the precursor's own O, N or Si differently, so either result may be false. As the precursor lands, a ligand already lets go of much of its hold on the metal, so its binding includes that, and its first barriers aren't those of the whole molecule. Whether a search finds such a form is partly chance, and can make similar precursors' binding differ by over 2 eV. The precursor's carbon has no sink in the model's main runs, so any that stays shuts the face, and limits the growth by assumption. A lack of deposition by the precursor alone, or a window's upper end, is therefore no sign that it's stable. In the other limit, if its carbon can also become graphite with no barrier, which may be too easy, the precursor alone first goes on depositing at 225 °C in rev-vdW-DF2. Only bare C atoms and chains become graphite, so any other fragments can jam the face, and delay that by over 100 K. Growth counts as self-limited at 275 to 325 and 375 to 500 °C in rev-vdW-DF2; 325 to 450 °C in optB88-vdW, though it's unlimited at a lower temperature. Only thresholds tell the two apart, so it may still rise in step with the dose. Whether rev-vdW-DF2 has a window rests on which adsorbates are assumed to crowd each other.", "rev-vdW-DF2": {"outcomes": {"50 to 75 °C": "no growth of Ir", "100 to 200 °C": "no growth of Ir, with solid C favoured", "225 to 250 °C": "unlimited growth, with solid C favoured", "275 to 325 °C": "self-limited growth, with solid C favoured", "350 °C": "no growth of Ir, with solid C favoured", "375 to 500 °C": "self-limited growth, with solid C favoured", "525 to 575 °C": "growth, with solid C favoured; the deposit rises steeply with a longer dose of Ir(EtCp)(CO)2, to several layers", "600 to 650 °C": "unlimited growth, with solid C favoured"}, "°C": [100, 150, 200, 250, 300, 350, 400], "Ir in a cycle": [0.14, 0, 0.039, 0.7, 0.77, 0.15, 0.48], "Ir from the precursor alone, with no sink for its carbon": [0, 0.0062, 0.027, 0.28, 0.052, 0, 0], "Ir from the precursor alone, if its residues can form solids, and its carbon graphite, with no barrier": [0, 0.0062, 0.029, 0.74, 1.4, 2.1, 43], "atoms a nm² in a cycle with longer doses of Ir(EtCp)(CO)2": {"275 °C, where a longer dose's amounts are still changing": {"times as long": [1, 10, 100], "Ir": [1.3, 3.2, 1.5]}, "300 °C, where a longer dose's amounts are still changing": {"times as long": [1, 10, 100], "Ir": [0.77, 1.1, 1.0]}, "325 °C, where a longer dose's amounts are still changing": {"times as long": [1, 10, 100], "Ir": [0.38, 0.75, 0]}}, "still_changing_in_the_last_cycle": "250 to 375 and 450 °C", "earlier_cycles_that_did_grow_where_the_last_doesn't,_if_ten_or_more": {"350 °C": 97}, "C left in broken ligands by its first dose": [13, 20, 20, 20, 20, 20, 21], "at_200_°C_where_the_cycles_give_no_growth": {"left_on_each_nm2": {"CCHCHC(C)CHC*": 2.9}, "most_limiting_step": "Ir(cyclo[C(CHCH3)CHCHCHCH])* → Ir* + cyclo[C(CHCH3)CHCHCHCH]*, in the dose and purge of Ir(EtCp)(CO)2. Made ten times faster both ways, it raises the growth a few cycles later from 0.038 to 0.16, the most of 10 tried that pile up no residue. Over the last 20 of 200 more cycles the mean growth is 0.042 with that haste, and 0.028 without. It makes a bare adatom, which real growth may not need."}}, "r²SCAN+rVV10": {"outcomes": {"50 to 100 °C": "no growth of Ir", "125 to 425 °C": "no growth of Ir, with solid C favoured", "450 to 525 °C": "self-limited growth, with solid C favoured", "550 to 650 °C": "growth, with solid C favoured; the deposit rises steeply with a longer dose of Ir(EtCp)(CO)2, to several layers"}, "°C": [100, 150, 200, 250, 300, 350, 400], "Ir in a cycle": [0.022, 0, 0, 0.028, 0.063, 0.033, 0.041], "Ir from the precursor alone, with no sink for its carbon": [0.0088, 0, 0, 0.018, 0.029, 0.014, 0], "Ir from the precursor alone, if its residues can form solids, and its carbon graphite, with no barrier": [0.0088, 0, 0, 0.03, 0.16, 8.4, 0.91], "still_changing_in_the_last_cycle": "275 to 375 and 425 to 525 °C", "earlier_cycles_that_did_grow_where_the_last_doesn't,_if_ten_or_more": {"275 °C": 24, "300 °C": 42, "325 °C": 25, "350 °C": 19, "375 °C": 18, "400 °C": 13}, "C left in broken ligands by its first dose": [13, 15, 20, 20, 20, 20, 21], "at_400_°C_where_the_cycles_give_no_growth": {"left_on_each_nm2": {"CCHCHCCHC*": 3.2, "CCHCHC*": 0.32, "CCHCHCHCC*": 0.12}, "most_limiting_step": "Ir(EtCp)(CO)2* → Ir(EtCp)(CO)* + CO*, in the dose and purge of Ir(EtCp)(CO)2. Its barrier on the bare face is 0.17 eV. Made ten times faster both ways, it raises the growth a few cycles later from 0.04 to 0.17, the most of 15 tried that pile up no residue. Over the last 20 of 200 more cycles the mean growth is 0.062 with that haste, and 0.031 without."}}, "optB88-vdW": {"°C": [100, 150, 200, 250, 300, 350, 400], "Ir in a cycle": [0.44, 0.055, 0.47, 6.2, 8.8, 4.6, 5.2], "Ir from the precursor alone, with no sink for its carbon": [0.026, 0.037, 0.37, 3.9, 9.9, 0, 0], "Ir from the precursor alone, if its residues can form solids, and its carbon graphite, with no barrier": [0.026, 0.037, 0.37, 4.9, 18, 210, 350], "atoms a nm² in a cycle with longer doses of Ir(EtCp)(CO)2": {"75 °C, where a longer dose's amounts are still changing": {"times as long": [1, 10, 100], "Ir": [0.2, 0.76, 2.6]}, "100 °C, where a longer dose's amounts are still changing": {"times as long": [1, 10, 100], "Ir": [0.44, 0.73, 0.12]}, "325 °C, where a longer dose's amounts are still changing": {"times as long": [1, 10, 100], "Ir": [7.0, 19, 25]}, "350 °C, where a longer dose's amounts are still changing": {"times as long": [1, 10, 100], "Ir": [4.6, 15, 37]}, "375 °C": {"times as long": [1, 10, 100], "Ir": [3.2, 10, 0]}}, "still_changing_in_the_last_cycle": "100 to 150, 225 and 275 to 375 °C", "earlier_cycles_that_did_grow_where_the_last_doesn't,_if_ten_or_more": {"125 °C": 41, "150 °C": 28, "175 °C": 34}, "C left in broken ligands by its first dose": [11, 17, 19, 19, 19, 20, 21], "at_50_°C_where_the_cycles_give_no_growth": {"left_on_each_nm2": {"CO*": 8.6, "H*": 1.1, "Ir(CO)2*": 0.4}, "most_limiting_step": "CO* → CO(g), in the dose and purge of Ir(EtCp)(CO)2. Its barrier on the bare face is 2.13 eV. Made ten times faster both ways, it raises the growth a few cycles later from 0.024 to 0.082, the most of 11 tried that pile up no residue. Over the last 20 of 200 more cycles the mean growth is 0.082 with that haste, and 0.024 without."}}, "RPBE": {"outcomes": {"50 to 100 °C": "no growth of Ir", "125 to 300 °C": "no growth of Ir, with solid C favoured", "325 to 650 °C": "unlimited growth, with solid C favoured"}, "°C": [100, 150, 200, 250, 300, 350, 400], "Ir in a cycle": [0, 0, 0, 0.0079, 0.093, 1.6, 4.4], "Ir from the precursor alone, with no sink for its carbon": [0, 0, 0, 0, 0.078, 1.1, 4.4], "Ir from the precursor alone, if its residues can form solids, and its carbon graphite, with no barrier": [0, 0, 0, 0, 0.078, 1.1, 6.2], "C left in broken ligands by its first dose": [0, 0.056, 0.37, 1.6, 5.1, 6.5, 1.2], "at_300_°C_where_the_cycles_give_no_growth": {"left_on_each_nm2": {"Ir(EtCp)*": 1.7, "Ir(cyclo[C(CHCH3)CHCHCHCH])*": 0.67}, "most_limiting_step": "Ir(cyclo[C(CHCH3)CHCHCHCH])* → Ir* + cyclo[C(CHCH3)CHCHCHCH]*, in the dose and purge of Ir(EtCp)(CO)2. Made ten times faster both ways, it raises the growth a few cycles later from 0.093 to 0.67, the most of 10 tried that pile up no residue. Over the last 20 of 200 more cycles the mean growth is 0.67 with that haste, and 0.093 without. It makes a bare adatom, which real growth may not need."}}, "rev-vdW-DF2, if every adsorbate crowds every other": {"50 to 75 °C": "no growth of Ir", "100 °C": "unlimited growth", "125 to 175 °C": "unlimited growth, with solid C favoured", "200 °C": "no growth of Ir, with solid C favoured", "225 to 275 °C": "unlimited growth, with solid C favoured", "300 to 325 °C": "self-limited growth", "350 to 400 °C": "self-limited growth, with solid C favoured", "425 to 450 °C": "growth, with solid C favoured; the deposit rises steeply with a longer dose of Ir(EtCp)(CO)2, to several layers", "475 to 650 °C": "unlimited growth, with solid C favoured"}}, "one_simulated_cycle": {"about": "Cycle 100 of rev-vdW-DF2's simulation at 325 °C, on each nm². Only the largest amounts are given.", "doses": [{"dose": "Ir(EtCp)(CO)2", "gases_given_off_less_taken_up": {"CO(g)": 0.76, "Ir(EtCp)(CO)2(g)": -0.38, "cyclo[C(CHCH3)CHCHCHCH](g)": 0.38, "H2(g)": 0.19}, "left_after_its_purge": {"CCHCHCCHC*": 3.5, "CCHCHC(C)CHC*": 0.1}}, {"dose": "chd", "gases_given_off_less_taken_up": {"chd(g)": -2.6, "C6H6(g)": 2.6, "H2(g)": 2.6}, "left_after_its_purge": {"CCHCHCCHC*": 3.5, "CCHCHC(C)CHC*": 0.098}}]}, "simulated_window_up_to_400_°C": {"rev-vdW-DF2": "none", "r²SCAN+rVV10": "none", "optB88-vdW": "75 °C", "RPBE": "none", "agreement": "The functionals disagree on whether there is one.", "rev-vdW-DF2, if every adsorbate crowds every other": "300 to 325 °C", "what the precursor's own deposition leaves of each window if its carbon can also become graphite with no barrier": {"optB88-vdW": "75 °C"}, "self-limited growth, without the window's other conditions": {"rev-vdW-DF2": "275 to 325 and 375 to 400 °C", "r²SCAN+rVV10": "none", "optB88-vdW": "75 to 100 and 325 to 400 °C", "RPBE": "none"}}}